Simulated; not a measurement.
{"formula": "Hg3ZnS4", "space_group": "P-43m", "property": "Seebeck coefficient against doping and temperature", "of": {"carriers": "electrons"}, "method": {"name": "Boltzmann equation at a constant relaxation time, on HSE06's bands with spin–orbit coupling, as our own script fitted them to its levels and r²SCAN's", "program": "The DFT code and BoltzTraP2 26.3.1", "known_error": "In our tests on 16 doped crystals with gaps under 1 eV in r²SCAN, it missed 66 measured coefficients by 20 μV/K in the median, and nine in ten by under 70."}, "notes": ["BoltzTraP2 interpolated the bands from 142 k-points that symmetry leaves distinct, and misses further points near the edges by about 2 meV.", "Each mass is that of one parabolic band with as many electrons and the same conductivity or Seebeck coefficient.", "While one sign of carrier conducts, the coefficient depends on how the relaxation time changes with energy, and not on its length. The second set of values has scattering in proportion to the density of states, which in doped crystals missed measurements by more, nearly always falling short, and sometimes had the wrong sign.", "The highest power factor is sought among the dopings of 10¹⁷ to 10²¹ per cm³ that give the coefficient the carriers' own sign, and leave the Fermi level within 0.5 eV of the gap.", "Doping only moves the Fermi level in the static crystal's bands, which is crude at 10²¹ per cm³. Phonon drag and polarons are left out, and whether the crystal can be so doped or so heated isn't calculated."], "caution": "Some of these results are doubtful; see the notes after them.", "values": {"net_doping_per_cm3": [1e+18, 1e+19, 1e+20, 1e+21], "seebeck_coefficient_microvolt_per_K": {"300 K": [-208, -70, null, null], "600 K": [-299, -129, null, null], "900 K": [-356, -176, -63, null]}, "seebeck_coefficient_with_scattering_by_density_of_states_microvolt_per_K": {"300 K": [-157, -36, null, null], "600 K": [-239, -77, null, null], "900 K": [-291, -114, -14, null]}, "conductivity_over_relaxation_time_1e18_per_ohm_m_s": {"300 K": [0.25, 2.2, null, null], "600 K": [0.23, 2.0, null, null], "900 K": [0.21, 1.9, 13, null]}, "undoped_seebeck_coefficient_microvolt_per_K": {"600 K": -617, "900 K": -384}, "undoped_seebeck_coefficient_with_scattering_by_density_of_states_microvolt_per_K": {"600 K": -818, "900 K": -529}, "undoped_conductivity_over_relaxation_time_1e18_per_ohm_m_s": {"600 K": 0.00028, "900 K": 0.014}, "undoped_carriers_of_each_sign_per_cm3": {"600 K": 1100000000000000.0, "900 K": 6e+16}, "fermi_level_above_the_conduction_band_bottom_eV": {"300 K": [0.02, 0.15, null, null], "600 K": [-0.04, 0.12, null, null], "900 K": [-0.12, 0.09, 0.5, null]}, "conductivity_mass_in_electron_masses": {"300 K": [0.11, 0.13, null, null], "600 K": [0.12, 0.14, null, null], "900 K": [0.14, 0.15, 0.21, null]}, "seebeck_mass_in_electron_masses": {"300 K": [0.1, 0.11, null, null], "600 K": [0.11, 0.12, null, null], "900 K": [0.12, 0.12, 0.15, null]}, "highest_power_factor_over_relaxation_time_1e10_W_per_m_K2_s": {"300 K": 1.2, "600 K": 3.4, "900 K": 6.2}, "doping_at_that_power_factor_per_cm3": {"300 K": 3e+18, "600 K": 9e+18, "900 K": 2e+19}, "seebeck_coefficient_at_that_power_factor_microvolt_per_K": {"300 K": -135, "600 K": -134, "900 K": -134}, "gap_of_these_bands_eV": 1.04}, "structure": {"cell": {"a": 5.757}, "sites": [["Hg", "3c", 0, 0.5, 0.5], ["Zn", "1a", 0, 0, 0], ["S", "4e", 0.2343, 0.2343, 0.2343]], "relaxed_in": "r²SCAN+rVV10", "starting_structure": "a calculated one from the Alexandria database"}, "ground_state": {"method": "r²SCAN+rVV10", "program": "dft", "energy_above_hull_meV_per_atom": 42, "magnetic_order": "none"}, "notes_on_the_results": {"notes": ["The bands are r²SCAN's, corrected by a fit to HSE06's own levels at 35 k-points. Near the edges the fit misses a point that is left out of it by about 5 meV, on average.", "The bands have a gap of 1.04 eV, against a gap of 0.40 eV in r²SCAN with spin–orbit coupling.", "Within 0.3 eV of their bottom, the conduction bands have minima at Γ (one valley).", "The undoped values hang on the gap, and the coefficient above all on the assumption that electrons and holes have the same relaxation time. At 600 and 900 K they hold only for a perfect crystal, since a real one's defects can outnumber so few carriers. At 600 K the coefficient can be tens of μV/K off, since the sums count no state over 18 kT from the Fermi level. At 300 K the gap is too wide for the sums to give them.", "A null Seebeck coefficient at one doping is where the Fermi level would lie over 0.5 eV beyond the gap, which wasn't calculated.", "The remaining notes are on the crystal's structure and ground state.", "In r²SCAN+rVV10, a gap as narrow as this crystal's is often half the real one, or less."]}, "run_times": {"this_property": ["r²SCAN single point, 2 runs (8 atoms): 4 s (54 k-points) and 6 s (256 k-points) on 4 vCPUs (AMD EPYC).", "r²SCAN single point with band energies, 2 runs (8 atoms, 128 k-points): 5 s (bands at 2 k-points) and 12 s (bands at 48 k-points) on 4 vCPUs (AMD EPYC).", "r²SCAN+SOC single point with band energies, 3 runs (8 atoms, 5×5×5 k-mesh): from 12 s (bands at 19 k-points) to 23 s (bands at 62 k-points) on 16 vCPUs (AMD EPYC), summing to 57 s.", "r²SCAN+SOC single point with band energies, 5 runs (8 atoms, 5×5×5 k-mesh): from 8 s (bands at 4 k-points) to 23 s (bands at 8 k-points) on 4 vCPUs (AMD EPYC), summing to 87 s.", "Gaussian-process model of a hybrid's correction to the bands, 3 runs: 1 to 2 s each on 4 vCPUs (AMD EPYC), summing to 4 s.", "HSE06+SOC single point with band energies, 2 runs (8 atoms, 3×3×3 k-mesh, light settings): 78 s (bands at 13 k-points) and 3.2 min (bands at 18 k-points) on 16 vCPUs (AMD EPYC).", "BoltzTraP2, band interpolation and Boltzmann transport (8 atoms, 12 bands, 142 irreducible k-points): 13 s on 4 vCPUs (AMD EPYC).", "BoltzTraP2, band interpolation and search for valleys (8 atoms, 12 bands, 142 irreducible k-points): 13 s on 4 vCPUs (AMD EPYC).", "Together these used 96 vCPU-minutes."]}}